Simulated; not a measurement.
{"property": "adsorption energy", "adsorbate": "B2H6", "adsorbate_name": "diborane", "adsorbate_formula": "H6B2", "surface": "Ir(111), with a quarter layer of O in fcc hollows (2×2)", "series": ["Adsorption of B2H6 on metals with adsorbed O, changing the metal, with its usual cover of O"], "definition": "The energy of the slab with one adsorbate, less those of the relaxed clean slab and the free adsorbate, so that a negative one means binding. It has no zero-point, thermal or spin–orbit term.", "method": "Plane-wave PAW DFT, with a dipole correction and Gaussian smearing of 0.2 eV, extrapolated to none. r²SCAN+rVV10 relaxed the slabs at a cutoff of 570 eV with a shifted 2×2 mesh, and their energies are single points with a shifted 3×3 mesh. rev-vdW-DF2, vdW-DF2 and RPBE each relaxed the lowest structure and its references again, with no search of its own (so a looser form may be lower in it) and with the slab scaled to its own lattice, at 510 eV (570 for vdW-DF2). The free adsorbate is in a box, at Γ with 0.01 eV of smearing. The DFT code's cutoffs are the middle of a smooth edge, and its single points have its search for lower electronic states. The slab's runs have no spin.", "slab": "The slab was cut from the bulk crystal, with 4 atomic layers. The lowest 2 are held at the bulk's places. Its cell has 64 Ir and 4 O, and one adsorbate on one side, which is 0.98 per nm².", "search": "The learned potential PET-MAD with D3 and another learned potential proposed poses from 240 starts and 48 further moves. DFT took a few steps in 16 trials, and went on to relax 10. The search was for the whole molecule, and didn't look for its reactions, whose products may lie much lower. Whichever whole structure was lowest was relaxed further, with a tolerance of 0.005 eV/Å, and 1 that then reacted was dropped, with any similar ones. Starts were put in contact, so a barrier may lie between the gas and a structure here.", "known_errors": "This sort of face wasn't checked against measurements. On others r²SCAN+rVV10 mostly bound small adsorbates too strongly, with mean errors of 23% for atoms, radicals and CO on bare metals, 31% for other molecules there and 41% on bare conducting compounds. Against the RPA on its own structures, on Cu, Ru, Mo and TiN, r²SCAN+rVV10 bound molecules more strongly by 0.42 eV on average (44%, in 38 cases), and atoms and radicals by 0.45 eV (12%, in 17). rev-vdW-DF2 did so by 21% and 13%. In 70 random cases, two searches that were at least as thorough as this one differed by over 0.05 eV in five (by up to 1.2 eV, or about 50%), and in a sixth only one of them found a minimum with the molecule whole. So a lower structure is missed in a few per cent or more. In 25 cases, 1.3 to 2 times the area moved the energy by 0.02 eV on average (1%), and 0.19 at most. On ten metallic faces two more held layers moved CO's and O's energies by 0.06 eV on average (2%), and by 0.13 at most. ", "outcome": "Each start reacted when DFT relaxed it, or ended in or near a structure that reacted when it was relaxed further, so there is no value for the whole adsorbate. The rest is for the lowest product of those starts or of the same at other sites, which needn't be the lowest that there is.", "energy_of_that_product_eV": {"r²SCAN+rVV10": -2.37, "rev-vdW-DF2": -2.13, "vdW-DF2": -1.03, "RPBE": -1.43}, "agreement": "The 4 functionals agree on the sign. They span 1.34 eV, or 57% of r²SCAN+rVV10's value.", "in_r²SCAN+rVV10": {"geometry": {"about": "A bond here is a distance within 0.4 Å of the sum of two covalent radii, or 0.3 Å with H.", "binding": "It is split into B2H4 (bonded to the surface's Ir and O) and 2 × H (bonded to the surface's Ir). Within the adsorbate 2 B–H bonds opened. Within the slab 2 Ir–O bonds opened.", "bonds_to_the_surface": {"adsorbate B (which had bonds to 4 H) to surface O (which had bonds to 3 Ir)": {"ang": [1.35], "bond_index_ICOBI": [1.2]}, "adsorbate H (which had bonds to 1 B) to surface Ir": {"ang": [1.58], "bond_index_ICOBI": [0.63]}, "adsorbate B (which had bonds to 4 H) to surface Ir (which had 1 O among its neighbours)": {"ang": [2.17], "bond_index_ICOBI": [0.61]}, "adsorbate H (which had bonds to 1 B) to surface Ir (which had 1 O among its neighbours)": {"ang": [1.74, 1.8], "bond_index_ICOBI": [0.32, 0.28]}}, "height_of_its_lowest_B_over_the_outermost_O_ang": 0.6, "its_most_changed_bonds_free_and_adsorbed_ang": {"B–H": [[1.313, 1.4], [1.313, 1.396], [1.313, 1.279], [1.313, 1.28]]}, "largest_move_in_the_slab_but_for_H_ang": {"O": 1.44}, "shortest_distance_to_its_periodic_images_ang": 7.28}, "rVV10's_term_within_the_whole_eV": -0.32, "bader_charges_e": {"net_on_the_adsorbate's_atoms": 0.96, "at_its_closest_bonds_before_and_after": {"surface O (which had bonds to 3 Ir)": [-0.83, -1.29], "surface Ir": [-0.06, 0.01], "adsorbate B (which had bonds to 4 H)": [1.89, 1.72], "adsorbate H (which had bonds to 1 B)": [-0.61, -0.06]}}, "dipole_of_the_free_adsorbate_debye": 0.0, "work_function_clean_and_covered_eV": [5.76, 6.0], "d_band_centre_of_the_clean_site_from_the_fermi_level_eV": {"Ir": -2.27}, "other_relaxed_structures": [{"binding": "It is split into B2H5 (bonded to the surface's Ir) and H (bonded to the surface's Ir). Within the adsorbate 1 B–H bond opened.", "energy_from_the_same_zero_eV": -1.08}], "structure": {"about": "In Å, from the slab's nearest atom, with z along the outward normal.", "cell_ang": [[10.844, 0.0, 0.0], [-5.422, 9.391, 0.0], [0.0, 0.0, 29.0]], "adsorbate": ["B 0.68 -1.16 0.06", "H -1.82 -2.15 -0.41", "H 1.85 -1.09 0.82", "H 1.83 -3.22 -0.76", "B 1.21 -1.88 1.60", "H 1.82 -2.90 1.59", "H 0.14 -2.11 0.93", "H 0.91 -1.28 2.58"], "nearest_atoms_of_the_slab": ["O 0.00 0.00 0.00", "Ir -1.65 -2.14 -1.98", "Ir 1.07 -2.10 -1.86", "Ir 2.38 -4.48 -1.92", "Ir 3.77 -2.11 -2.04", "Ir -0.27 0.22 -1.99", "Ir -0.27 -4.50 -1.99", "O 3.83 -5.28 -0.71", "Ir -4.37 -2.20 -1.97", "O -4.36 -0.58 -0.73", "Ir -3.05 -4.47 -1.96", "Ir -2.97 0.25 -1.97", "Ir 2.48 0.24 -2.06", "O -1.67 -5.28 -0.72", "Ir 1.08 -3.72 -4.19", "Ir 5.19 -4.47 -1.96"]}}, "as_the_other_functionals_relaxed_it": {"rev-vdW-DF2": {"lattice_longer_by_percent": 0.6, "bond_from_its_B_to_O_ang": 1.35}, "vdW-DF2": {"lattice_longer_by_percent": 4.0, "bond_from_its_B_to_O_ang": 1.35}, "RPBE": {"lattice_longer_by_percent": 1.4, "bond_from_its_B_to_O_ang": 1.36}}, "orbital_levels_from_the_vacuum_eV": {"about": "An empty level within 1.2 eV of the vacuum is left out.", "r²SCAN+rVV10": {"free_adsorbate": {"highest_filled": -8.14, "lowest_empty": -1.6}}}, "runs_below": "They are those on the slab with its adsorbate, and any that ran out of memory. The references' had like inputs, and are left out with their warnings. The first steps were stopped after six on purpose, which the DFT code can call a failure.", "run_times": ["relaxations with a learned potential, and not DFT (76 atoms): 39 s on one shared H100.", "search for poses with the learned potential PET-MAD-S 1.6.0 and D3 (76 atoms): 862 s on 16 vCPUs (AMD EPYC).", "r²SCAN+rVV10 first steps from several poses in the DFT code, 5 runs (76 atoms): 355 to 1,330 s each on 8 vCPUs (AMD EPYC).", "r²SCAN+rVV10 relaxation, 11 runs (76 atoms): 134 to 1,497 s each on 8 vCPUs (AMD EPYC).", "r²SCAN+rVV10 single point, 4 runs (76 atoms): 313 to 717 s each on 8 vCPUs (AMD EPYC).", "rev-vdW-DF2 relaxation (76 atoms): 214 s on 8 vCPUs (AMD EPYC).", "rev-vdW-DF2 single point (76 atoms): 163 s on 8 vCPUs (AMD EPYC).", "vdW-DF2 relaxation (76 atoms): 375 s on 8 vCPUs (AMD EPYC).", "vdW-DF2 single point (76 atoms): 95 s on 16 vCPUs (AMD EPYC).", "RPBE relaxation (76 atoms): 152 s on 8 vCPUs (AMD EPYC).", "RPBE single point (76 atoms): 87 s on 8 vCPUs (AMD EPYC)."]}